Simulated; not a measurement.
{"material": "amorphous Si₆₇P₂₀Zr₁₃ oxide", "nominal_atomic_percent": {"O": 67.74, "P": 6.45, "Si": 21.61, "Zr": 4.19}, "how_its_cells_were_made": "The learned potential PET-MAD-S 1.6 cooled 6 melts of about 99 atoms (starting temperature 4000 to 4500 K) at 88 to 99 K/ps, with its pressure corrected to DFT's, to 45% of their starting temperature, and then to 300 K in a few ps. VASP, in r²SCAN+rVV10 without spin, then relaxed each glass's atoms and volume at 0 K. Springs kept the hot anions from pairing. So fast a quench leaves more disorder than a real glass has, and the composition may really crystallise or unmix.", "cell": "Number 5 of 6. One cell's values scatter about the glass's.", "atoms_in_the_cell": {"O": 69, "P": 6, "Si": 22, "Zr": 5}, "structure": {"method": "A learned potential's quench, last relaxed in r²SCAN+rVV10 by our DFT code.", "cubic_cell_side_angstrom": 11.156, "positions_angstrom": {"O": [[1.62, 5.8, 2.0], [1.92, 3.21, 7.84], [7.65, 5.01, 2.28], [7.17, 10.41, 3.99], [4.48, 4.8, 8.93], [7.59, 8.09, 0.04], [3.47, 2.36, 5.2], [3.56, 2.75, 2.21], [5.37, 1.47, 0.85], [2.04, 0.9, 6.8], [1.82, 0.83, 0.75], [4.39, 9.61, 7.69], [10.82, 4.55, 6.35], [3.08, 5.52, 11.06], [4.34, 1.28, 7.48], [9.28, 10.21, 2.45], [7.03, 8.15, 5.2], [7.74, 1.33, 2.54], [4.8, 6.98, 7.46], [8.31, 9.9, 9.23], [7.5, 6.47, 9.01], [0.06, 1.43, 8.25], [9.0, 6.67, 4.13], [2.97, 10.41, 2.64], [5.85, 3.26, 2.59], [9.48, 0.68, 4.36], [8.53, 1.2, 8.44], [9.92, 5.69, 8.76], [0.17, 2.09, 5.4], [3.09, 10.14, 10.62], [6.56, 0.02, 7.27], [4.56, 4.66, 6.21], [7.18, 10.76, 0.31], [6.64, 2.51, 7.48], [0.64, 9.91, 1.69], [9.93, 1.2, 10.83], [5.95, 8.45, 9.37], [2.7, 7.83, 3.31], [6.75, 3.5, 4.97], [8.95, 7.08, 6.8], [4.13, 11.11, 5.61], [9.69, 3.75, 4.09], [0.89, 0.85, 3.25], [4.95, 3.76, 0.24], [2.48, 5.87, 7.43], [0.38, 10.46, 5.24], [1.54, 5.89, 4.63], [3.84, 5.4, 3.49], [4.97, 9.03, 3.64], [0.67, 10.47, 9.91], [1.71, 7.73, 0.16], [9.53, 9.01, 5.26], [2.33, 1.23, 9.34], [0.48, 5.42, 10.75], [6.21, 1.08, 9.5], [9.61, 3.0, 1.46], [8.92, 2.7, 6.28], [7.73, 2.34, 11.11], [0.52, 8.16, 6.27], [4.04, 8.47, 1.13], [9.72, 3.6, 10.2], [10.26, 7.81, 1.87], [9.68, 9.66, 0.06], [10.41, 9.98, 7.41], [7.74, 4.85, 7.13], [7.17, 8.12, 2.57], [3.5, 7.87, 9.55], [5.66, 6.21, 10.85], [9.1, 5.92, 0.21]], "P": [[10.79, 9.38, 6.09], [9.32, 2.52, 0.07], [3.41, 1.25, 6.2], [1.5, 1.84, 8.13], [7.07, 1.21, 8.2], [4.85, 2.83, 1.49]], "Si": [[3.69, 8.94, 2.67], [6.69, 7.23, 10.14], [6.57, 8.91, 3.81], [4.64, 8.21, 8.48], [10.31, 9.36, 1.55], [8.11, 9.59, 10.77], [2.43, 6.23, 3.33], [4.97, 10.93, 7.06], [11.08, 0.75, 4.54], [1.93, 0.1, 10.46], [10.24, 3.3, 5.52], [10.08, 5.24, 10.35], [8.58, 7.64, 5.31], [4.52, 5.09, 10.52], [8.55, 5.99, 7.92], [8.38, 0.08, 3.3], [7.51, 3.44, 6.41], [1.61, 11.12, 2.11], [3.07, 8.56, 10.97], [6.68, 1.09, 11.11], [1.67, 6.12, 0.42], [4.06, 5.5, 7.5]], "Zr": [[8.12, 3.31, 2.99], [4.67, 3.88, 4.37], [10.08, 11.0, 9.17], [8.54, 6.76, 2.08], [0.85, 6.1, 6.41]]}}, "density": {"method": "The volume that VASP's r²SCAN+rVV10 gave after the learned potential's quench.", "known_error": "It was 4% from the measured density (root mean square) in 45 oxide glasses and dense films.", "g_per_cm3": 2.83}, "thermal_conductivity": {"method": "Calculated by the harmonic theory of Allen and Feldman, in r²SCAN+rVV10 without spin, by our plane-wave PAW DFT code. That relaxed the cell's atoms again at its volume, to 0.003 eV/Å, and found its force constants by perturbation theory, at 500 eV and Γ. They were interpolated to 4×4×4 wavevectors, with the long-ranged forces of the Born charges. A mode's diffusivity sums its couplings to the others by the heat flux, and we gave that sum's delta function a Gaussian's standard deviation of 1.4 meV, which is four spacings of the lower half of the modes. The modes have Bose–Einstein statistics, and the structure is frozen at every temperature. Anharmonicity, the long free paths of sound waves, any electrons' heat and a film's interfaces are left out.", "known_error": "It usually reads low, and it failed its check on films. For about 55 bulk oxide glasses at room temperature, it gave a median 0.8 of the measured value, and 0.65 to 1.1 for eight in ten. About a quarter of those were measured as diffusivities, which we multiplied by our own heat capacities. For 19 oxide and nitride films the median was 0.8 too, but that range was 0.5 to 1.6, and it predicted the changes between one laboratory's films no better than assuming none. In–Zn and In–Ga–Zn oxides read 0.45 to 0.75, and no oxide of Hf or Zr could be checked. Other temperatures are nearly unchecked, and the cold values can be much lower still, as Si₃N₄'s was at 100 K.", "cautions": ["Some of these results are doubtful; see the notes after them."], "at_300_k_w_per_m_k": 0.788, "along_x_y_and_z_at_300_k_w_per_m_k": [0.722, 0.812, 0.83], "by_temperature_w_per_m_k": {"100 K": 0.422, "150 K": 0.567, "200 K": 0.664, "250 K": 0.734, "300 K": 0.788, "400 K": 0.863, "500 K": 0.913, "600 K": 0.946}, "notes_on_the_results": {"cautions": ["In this cell, some interpolated modes away from Γ are imaginary, and are left out."]}}, "dielectric_response": {"method": "Perturbation theory in r²SCAN+rVV10 by our DFT code, on a shifted 2×2×2 mesh, with the ions' part from the harmonic modes at Γ. One soft mode can dominate that part in a cell.", "known_error": "These weren't themselves checked against measurements. In 356 oxide cells both constants were a median 2% above those of a method in VASP, whose static constant erred by about 25% against measured oxides. That one was 1.6 to 1.8 times too high for five of nine films with much La or Zr, and only 0.4 to 0.6 of the four highest measured constants, those of Nb₂O₅, SrTa₂O₆, LaLuO₃ and a bismuth borate.", "electronic_dielectric_constant": 2.55, "static_dielectric_constant": 6.0, "mean_born_charges_e": {"O": -1.73, "P": 3.64, "Si": 3.38, "Zr": 4.62}}, "run_times": ["r²SCAN+rVV10 relaxation, perturbation theory with a field and Allen–Feldman sums in our DFT code (102 atoms): 423 s on 16 vCPUs (AMD EPYC)."]}